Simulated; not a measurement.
{"formula": "Sr2Zn2Al", "space_group": "C2/m", "property": "relaxed structure and formation energy", "method": {"name": "r²SCAN", "program": "dft", "known_error": "On alloys and other crystals with few anions or none in our tests, it missed measured formation enthalpies by 0.05 eV per atom and volumes by 1.5% on average. Its competing phases and elements may have used any of our builds. Put on one zero, their energies agreed within 0.13 meV per atom in nine of ten, but about one magnetic run in fifty ended in another state."}, "notes": ["The hull is built from a list of measured and predicted phases of these elements, in the same method. Most of those were relaxed by a learned potential and then loosely by DFT, which in a few left the potential's cell as it was.", "The states at the Fermi level are averaged over about 0.1 eV.", "A label such as Sr1 counts that element's sites, in the structure's order.", "The formation energy is relative to fcc Sr (ferromagnetic in r²SCAN, unlike the real metal; the moments lower that metal by about 8 meV per Sr atom), hcp Zn and fcc Al."], "caution": "Some of these results are doubtful; see the notes after them.", "values": {"formation_energy_eV_per_atom": -0.24, "energy_above_hull_meV_per_atom": 17, "cohesive_energy_eV_per_atom": 2.27, "band_gap_eV": 0.0, "states_at_fermi_level_per_eV_per_atom": 0.56, "unenhanced_sommerfeld_coefficient_mJ_per_K2_per_mol_of_atoms": 1.31, "density_g_per_cm3": 4.08, "volume_Å3_per_atom": 27.12, "magnetic_order": "ferromagnetic", "kind_of_order_is_decided_in_this_method": false, "net_moment_μB_per_formula_unit": 0.22, "dimensions_of_bonding": 3, "is_polar": false, "nearest_neighbours_Å": {"Zn–Zn": 2.58, "Zn–Al": 2.67, "Sr–Zn": 3.24}, "neighbours": {"Sr1": "7 Zn (2 at 3.24, 3 at 3.45 and 2 at 3.53 Å), 4 Al (2 at 3.32, 1 at 3.37 and 1 at 3.39 Å) and 4 Sr (1 at 3.86, 2 at 4.03 and 1 at 4.09 Å)", "Sr2": "6 Zn at 3.24 to 3.49 Å, 2 Al at 3.52 Å and 6 Sr (4 at 4.03, 1 at 4.09 and 1 at 4.10 Å)", "Zn1": "3 Al (2 at 2.67 and 1 at 2.89 Å), 1 Zn at 3.05 Å and 6 Sr at 3.24 to 3.53 Å", "Zn2": "1 Zn at 2.58 Å, 1 Al at 2.69 Å (Zn–Zn–Al 128°) and 7 Sr at 3.24 to 3.49 Å", "Al": "4 Zn (2 at 2.67, 1 at 2.69 and 1 at 2.89 Å) and 6 Sr at 3.32 to 3.52 Å"}, "shortest_distances_of_other_pairs_Å": {"Al–Al": 3.94}, "lowest_mixture_of_other_formulas": [{"formula": "SrZn", "space_group": "Pnma", "share_of_atoms": 0.554, "formation_energy_eV_per_atom": -0.201, "structure_is_from": "the Materials Project"}, {"formula": "SrZn2Al2", "space_group": "I4/mmm", "share_of_atoms": 0.308, "formation_energy_eV_per_atom": -0.329, "structure_is_by_analogy": true}, {"formula": "Sr4Al5", "space_group": "P6_3/mmc", "share_of_atoms": 0.139, "formation_energy_eV_per_atom": -0.282, "structure_is_by_analogy": true}], "energy_above_that_mixture_meV_per_atom": 11}, "structure": {"cell": {"a": 11.48, "b": 4.665, "c": 11.512, "beta": 118.4}, "sites": [["Sr", "4i", 0.0145, 0, 0.3396], ["Sr", "4i", 0.202, 0, 0.1137], ["Zn", "4i", 0.3495, 0, 0.4408], ["Zn", "4i", 0.4933, 0, 0.8847], ["Al", "4i", 0.274, 0, 0.6474]], "relaxed_in": "r²SCAN", "before_relaxation": {"source": "a calculated one from the Alexandria database", "space_group": "C2/m", "cell": {"a": 11.696, "b": 4.646, "c": 11.559, "beta": 118.46}, "sites": [["Sr", "4i", 0.0098, 0, 0.3378], ["Sr", "4i", 0.1978, 0, 0.1126], ["Zn", "4i", 0.3499, 0, 0.4411], ["Zn", "4i", 0.4989, 0, 0.8828], ["Al", "4i", 0.2748, 0, 0.6439]]}}, "notes_on_the_results": {"notes": ["DFT reaches this structure both by itself and after a learned potential has taken the relaxation's first steps. No distortion of lower symmetry was looked for, except any that an order of spins or orbitals brings, so the crystal may be unstable against one.", "The crystal lies 17 meV per atom above another structure of this formula, one from Alexandria in space group Immm. That structure has a formation energy of −0.257 eV per atom and 26.7 Å³ per atom, and is listed with 5 atoms in its primitive cell. On its own mesh of k-points, that structure's gap is zero in r²SCAN.", "The magnetic order is undecided, since a rougher run with opposed spins, which are slight within the atomic spheres, ended near or below parallel spins and wasn't followed up. DFT often gives a metal weak moments that the real one lacks, so this one's may not be real."]}, "run_times": {"relaxation_and_ground_state": ["The learned potential PET-MAD, first guess at the structure, which DFT may not use (10 atoms): 12 s on 4 vCPUs (AMD EPYC).", "r²SCAN single point, 3 runs (10 atoms): from 12 s (128 k-points, light settings) to 41 s (40 k-points, spin-polarised) on 4 vCPUs (AMD EPYC), summing to 77 s.", "r²SCAN single point, 9 runs (spin-polarised): from 10 s (10 atoms, 162 k-points, light settings) to 30 s (10 atoms, 128 k-points, light settings) on 16 vCPUs (AMD EPYC), summing to 2.8 min.", "r²SCAN relaxation, 3 runs (10 atoms): from 7 s (64 k-points, 4 steps) to 72 s (160 k-points, spin-polarised, 10 steps) on 16 vCPUs (AMD EPYC), summing to 1.9 min.", "r²SCAN single point with band energies (10 atoms, 450 k-points, bands at 278 k-points, spin-polarised): 50 s on 16 vCPUs (AMD EPYC).", "Together these used 94 vCPU-minutes."]}}